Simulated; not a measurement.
{"property": "hyperfine couplings of a paramagnetic defect, as ESR and ENDOR would see them", "host": "quartz-type GeO₂", "formula": "GeO2", "defect": "F on a site of O next to an interstitial H", "symbol": "F_O–H_i", "charge": 1, "spin_S": "1/2", "method": "Every coupling is calculated by DFT, and not measured, in the plane-wave PAW program VASP 6.6.1 (a patched build), with the tensors as in Szász, Hornos, Marsman and Gali (Phys. Rev. B 88, 075202). Each is under its method's name: the screened hybrid HSE06; DD-PBE0, an unscreened hybrid with a share of 1/ε∞ = 0.339 of exact exchange (with ε∞ from r²SCAN in our DFT code); the meta-GGA r²SCAN; or the GGA PBEsol. With less exact exchange a trapped carrier tends to spread further. The cell has 126 sites, on r²SCAN's lattice from our DFT code, with the Γ point alone, a cutoff of 400 eV and the PAW files F, Ge_d_GW, H and O. The starting structure and the spin came from an earlier search over sites, shapes and spins, in r²SCAN and HSE06 in our DFT code. HSE06 relaxed it at that spin, aiming at forces under 0.05 eV/Å. Each method was then made self-consistent at that one structure and spin, from HSE06's orbitals. The contact term includes VASP's perturbative term for the core's polarisation at F and O, which VASP finds with a GGA's potential in every method. It leaves out the frozen core's polarisation at Ge. The calculation is scalar-relativistic, with no spin–orbit coupling, and so has no g shift and no orbital term. It has no vibrations either. Nuclear spins, moments and abundances are from EasySpin's table, after Stone (IAEA INDC(NDS)-0658 and 0650).", "lab_check": "For nuclei other than transition-metal guests' own, the method passed its check against 73 measured couplings of 45 centres: HSE06's median error in a coupling's size was 7%, with 65 within 30%. DD-PBE0's was 7%, r²SCAN's 10% and PBEsol's 19%. HSE06's median error in 16 measured quadrupole couplings' sizes was 8%, and 58 of 71 centres had the point group of their source's model. Signs weren't checked, and many of the measured values were read from abstracts or from others' tables. Another 8 measured centres have no finished calculation.", "known_error": "In tests in HSE06 on a few centres, the largest coupling of the atom with the most spin changed by up to 7% in a cell twice as large (5 centres, in SiC, AlN, Si₃N₄ and HfO₂), by up to 3% with a higher cutoff and finer grids (9 centres), and by under 1% when relaxed further (10). In the first two of those tests, weaker couplings changed by up to 11% and 6%. All of those were at the Γ point. For five more centres in smaller cells of InGaZnO₄, In₂O₃ and ZnO, three of them at a mean-value point, the higher cutoff and finer grids changed none by over 4%. In narrower gaps the spin reaches further, and the errors are larger: for Se⁺ in Si, in PBEsol, 512 sites on a mesh changed the nearest Si's coupling by about 20%, and a weaker one by over a factor of two. Each PAW file was tested on a few small radicals or free ions, against all-electron X2C in PySCF in the same functional, with the coupling's operator by our own code. Each isotope below has VASP's error in a for the worst test with s-like spin, and for the worst with pure p or d spin, whose a comes from polarisation alone, where there was such a test. Those errors are percentages of the all-electron HSE06 value, and a positive one lies on the side away from zero. With p or d spin, much of r²SCAN's and PBEsol's difference from HSE06 in a is this error in the core's treatment, so b and the atoms' spins compare the functionals more fairly. The field gradients weren't tested in that way. Quadrupole couplings of B, Zn, Ga, Ge and In may be somewhat off. Searching 61 defects again, with three times the random moves, found a lower state at 7 of their 183 stable charges (4%).", "definitions": "Couplings are for H = S·A·I, with the state's whole spin S, and include the sign of the isotope's magnetic moment. The isotropic part a is the contact term. The axial part b is half of the dipolar principal value of largest size, so an axial tensor has a + 2b along its axis and a − b across it. At g = 2, 28.0 MHz splits a line by 1 mT. Vzz is the electric field gradient's principal value of largest size, and η is |Vxx − Vyy|/|Vzz|. In the methods other than HSE06, b and Vzz are from the principal values whose axes lie nearest to HSE06's. An atom's spin is the net spin, in electrons, of all the space that is nearer to it than to any other atom, so a vacancy's is shared among its neighbours. The parts by angular momentum are those within its PAW sphere, which misses much of a diffuse orbital and can take in some of a neighbour's. Places are in Å from the defect's middle. They and the axes are in the Cartesian frame of the primitive cell below. A small v is a vacancy.", "notes": ["In the search this charge was never the lowest, at any Fermi level in the gap, so it would be seen only out of equilibrium, as after light or irradiation."], "structure_in_HSE06": {"in_words": "One Ge lies between the sites, with 3 O at 1.76 to 1.94 Å. One H lies between the sites, with 1 O at 0.99 Å. One F lies on a 2-fold site of O, with 1 Ge at 1.72 Å. A 4-fold site of Ge is empty, 1.17 Å from the Ge, 2.04 Å from the H and 1.91 Å from the F. A host's atom between the sites, with an empty site beside it, has sometimes just swung aside, with its bonds whole.", "atoms_as_element_x_y_z_spin": ["Ge 0.61 -0.33 -1.36 0.48", "H 0.56 -0.84 1.06 0.01", "F -1.07 0.97 0.87 0.00", "O 1.17 -0.29 0.51 0.09", "O -0.07 1.19 -1.91 0.11", "Ge -2.69 0.67 1.34 0.00", "O -0.78 -1.38 -1.15 0.11", "O -0.60 -2.10 1.83 0.00", "Ge 2.39 0.62 1.51 0.00", "O 2.33 -0.48 -3.05 0.11"]}, "spin_on_all_atoms_by_element": {"HSE06": {"F": 0.0, "Ge": 0.5, "H": 0.01, "O": 0.49}, "DD-PBE0": {"F": 0.0, "Ge": 0.51, "H": 0.01, "O": 0.48}, "r²SCAN": {"F": 0.0, "Ge": 0.49, "H": 0.01, "O": 0.5}, "PBEsol": {"F": 0.0, "Ge": 0.46, "H": 0.01, "O": 0.53}}, "isotopes": {"⁷³Ge": {"I": "9/2", "γ/2π_MHz/T": -1.49, "Q_barn": -0.19, "natural_abundance_percent": 7.73, "tests_on_radicals": {"with s-like spin": {"all_electron_a_in_HSE06_MHz": -209, "VASP's_error_percent": {"HSE06": -3, "r²SCAN": -4, "PBEsol": 0}}, "with pure p spin": {"all_electron_a_in_HSE06_MHz": -60.2, "VASP's_error_percent": {"HSE06": -12, "r²SCAN": -18, "PBEsol": 1}}, "VASP's_error_in_b_in_HSE06_percent": -1}}, "¹H": {"I": "1/2", "γ/2π_MHz/T": 42.577, "natural_abundance_percent": 99.9885, "tests_on_radicals": {"with s-like spin": {"all_electron_a_in_HSE06_MHz": 1440, "VASP's_error_percent": {"HSE06": 0, "r²SCAN": 1, "PBEsol": 0}}}}, "¹⁹F": {"I": "1/2", "γ/2π_MHz/T": 40.078, "natural_abundance_percent": 100.0, "tests_on_radicals": {"with s-like spin": {"all_electron_a_in_HSE06_MHz": 999, "VASP's_error_percent": {"HSE06": -1, "r²SCAN": 7, "PBEsol": 0}}, "with pure p spin": {"all_electron_a_in_HSE06_MHz": 153, "VASP's_error_percent": {"HSE06": 32, "r²SCAN": 205, "PBEsol": 59}}, "VASP's_error_in_b_in_HSE06_percent": 1}}, "¹⁷O": {"I": "5/2", "γ/2π_MHz/T": -5.774, "Q_barn": -0.0256, "natural_abundance_percent": 0.038, "tests_on_radicals": {"with s-like spin": {"all_electron_a_in_HSE06_MHz": -275, "VASP's_error_percent": {"HSE06": 3, "r²SCAN": 15, "PBEsol": 6}}, "with pure p spin": {"all_electron_a_in_HSE06_MHz": -58.8, "VASP's_error_percent": {"HSE06": 5, "r²SCAN": 69, "PBEsol": 19}}, "VASP's_error_in_b_in_HSE06_percent": 2}}}, "about_the_shells": "No symmetry was imposed on the runs. The approximate point group has those of the crystal's operations that keep the nearby atoms within 0.07 Å (0.2 Å in a flexible network, if its bonds match), and the main spins and their couplings within 15%, in HSE06 or on a mesh if one was run. Spins and tensors are averaged over it, since the supercell and its k-point often have less symmetry than the defect. Where they split like nuclei by more than that, the group found is too low. A shell is the nuclei of one element that lie about as far from the defect's middle and whose principal values match within about 5% of the largest, by symmetry or by chance. Its values are their mean, and its place, neighbours and axis are those of one of them. Only the defect's own atoms, those with the most spin and the most strongly coupled are given, and none that lies nearly as close to the defect's image in the next cell. The values are for one frozen structure, whose spin can be gathered on fewer atoms than ESR finds. A real centre that hops or tunnels between like distortions shows their average, and one on another of the host's sites may differ.", "approximate_point_group": "C1", "shells": [{"nucleus": "⁷³Ge", "count": 1, "role": "the defect's own and the one with the most spin in HSE06", "place_Å": "0.61 -0.33 -1.36", "neighbours": "3 O at 1.76 to 1.94 Å", "spin_on_each_atom": {"HSE06": 0.477, "DD-PBE0": 0.489, "r²SCAN": 0.461, "PBEsol": 0.416}, "spin_in_its_sphere_in_HSE06": {"s": 0.239, "p": 0.14, "d": 0.003}, "isotropic_a_MHz": {"HSE06": -864, "DD-PBE0": -888, "r²SCAN": -833, "PBEsol": -769}, "axial_b_MHz": {"HSE06": -16.9, "DD-PBE0": -17.8, "r²SCAN": -16.1, "PBEsol": -13.5}, "principal_values_in_HSE06_MHz": [-897, -847, -846], "axis_of_b_in_HSE06": "0.90 -0.34 -0.26", "quadrupole_coupling_eQVzz/h_MHz": {"HSE06": -68.1, "DD-PBE0": -70.6, "r²SCAN": -63.8, "PBEsol": -59.5}, "η_in_HSE06": 0.05}, {"nucleus": "¹H", "count": 1, "role": "the defect's own", "place_Å": "0.56 -0.84 1.06", "from_the_nearest_atom_with_the_most_spin_Å": 2.47, "neighbours": "1 O at 0.99 Å", "spin_on_each_atom": {"HSE06": 0.009, "DD-PBE0": 0.009, "r²SCAN": 0.01, "PBEsol": 0.011}, "spin_in_its_sphere_in_HSE06": {"s": 0.002, "p": 0.001}, "isotropic_a_MHz": {"HSE06": 9.12, "DD-PBE0": 8.49, "r²SCAN": 9.89, "PBEsol": 10.1}, "axial_b_MHz": {"HSE06": 4.35, "DD-PBE0": 4.45, "r²SCAN": 4.33, "PBEsol": 4.04}, "principal_values_in_HSE06_MHz": [17.8, 8.33, 1.2]}, {"nucleus": "¹⁹F", "count": 1, "role": "the defect's own", "place_Å": "-1.07 0.97 0.87", "from_the_nearest_atom_with_the_most_spin_Å": 3.08, "neighbours": "1 Ge at 1.72 Å", "spin_on_each_atom": {"HSE06": 0.0, "DD-PBE0": 0.0, "r²SCAN": 0.001, "PBEsol": 0.001}, "isotropic_a_MHz": {"HSE06": 5.78, "DD-PBE0": 4.61, "r²SCAN": 7.59, "PBEsol": 12.2}, "core's_part_of_a_in_HSE06_MHz": 0.07, "axial_b_MHz": {"HSE06": 1.3, "DD-PBE0": 1.3, "r²SCAN": 1.25, "PBEsol": 1.29}, "principal_values_in_HSE06_MHz": [8.39, 4.57, 4.4], "axis_of_b_in_HSE06": "-0.60 0.53 0.61"}, {"nucleus": "¹⁷O", "count": 1, "place_Å": "2.33 -0.48 -3.05", "from_the_nearest_atom_with_the_most_spin_Å": 2.42, "neighbours": "2 Ge at 1.77 to 1.78 Å", "spin_on_each_atom": {"HSE06": 0.114, "DD-PBE0": 0.114, "r²SCAN": 0.114, "PBEsol": 0.111}, "spin_in_its_sphere_in_HSE06": {"s": 0.018, "p": 0.067}, "isotropic_a_MHz": {"HSE06": -165, "DD-PBE0": -169, "r²SCAN": -171, "PBEsol": -155}, "core's_part_of_a_in_HSE06_MHz": 8.61, "axial_b_MHz": {"HSE06": -13.9, "DD-PBE0": -14.1, "r²SCAN": -14.1, "PBEsol": -12.9}, "principal_values_in_HSE06_MHz": [-193, -151, -151], "axis_of_b_in_HSE06": "-0.66 0.08 0.75", "quadrupole_coupling_eQVzz/h_MHz": {"HSE06": 6.53, "DD-PBE0": 6.49, "r²SCAN": 6.38, "PBEsol": 6.53}, "η_in_HSE06": 1.0}, {"nucleus": "¹⁷O", "count": 1, "place_Å": "1.17 -0.29 0.51", "from_the_nearest_atom_with_the_most_spin_Å": 1.94, "neighbours": "1 H at 0.99 Å and 2 Ge at 1.83 to 1.94 Å", "spin_on_each_atom": {"HSE06": 0.087, "DD-PBE0": 0.087, "r²SCAN": 0.085, "PBEsol": 0.085}, "spin_in_its_sphere_in_HSE06": {"s": 0.018, "p": 0.058}, "isotropic_a_MHz": {"HSE06": -163, "DD-PBE0": -164, "r²SCAN": -165, "PBEsol": -160}, "core's_part_of_a_in_HSE06_MHz": 7.13, "axial_b_MHz": {"HSE06": -12.4, "DD-PBE0": -12.7, "r²SCAN": -12.4, "PBEsol": -11.5}, "principal_values_in_HSE06_MHz": [-188, -151, -150], "axis_of_b_in_HSE06": "-0.04 0.15 0.99", "quadrupole_coupling_eQVzz/h_MHz": {"HSE06": 9.05, "DD-PBE0": 9.08, "r²SCAN": 8.91, "PBEsol": 8.74}, "η_in_HSE06": 0.24}, {"nucleus": "¹⁷O", "count": 1, "place_Å": "-0.78 -1.38 -1.15", "from_the_nearest_atom_with_the_most_spin_Å": 1.76, "neighbours": "2 Ge at 1.76 Å", "spin_on_each_atom": {"HSE06": 0.11, "DD-PBE0": 0.108, "r²SCAN": 0.11, "PBEsol": 0.113}, "spin_in_its_sphere_in_HSE06": {"s": 0.007, "p": 0.092}, "isotropic_a_MHz": {"HSE06": -56.5, "DD-PBE0": -58.0, "r²SCAN": -60.0, "PBEsol": -53.5}, "core's_part_of_a_in_HSE06_MHz": 15.2, "axial_b_MHz": {"HSE06": -19.4, "DD-PBE0": -19.5, "r²SCAN": -19.5, "PBEsol": -18.7}, "principal_values_in_HSE06_MHz": [-95.4, -37.6, -36.6], "axis_of_b_in_HSE06": "0.89 0.21 -0.41", "quadrupole_coupling_eQVzz/h_MHz": {"HSE06": -6.58, "DD-PBE0": -6.62, "r²SCAN": -6.35, "PBEsol": -6.36}, "η_in_HSE06": 0.88}, {"nucleus": "¹⁷O", "count": 1, "place_Å": "-0.07 1.19 -1.91", "from_the_nearest_atom_with_the_most_spin_Å": 1.76, "neighbours": "2 Ge at 1.75 to 1.76 Å", "spin_on_each_atom": {"HSE06": 0.11, "DD-PBE0": 0.108, "r²SCAN": 0.11, "PBEsol": 0.113}, "spin_in_its_sphere_in_HSE06": {"s": 0.005, "p": 0.093}, "isotropic_a_MHz": {"HSE06": -41.7, "DD-PBE0": -43.0, "r²SCAN": -45.3, "PBEsol": -40.3}, "core's_part_of_a_in_HSE06_MHz": 15.8, "axial_b_MHz": {"HSE06": -20.0, "DD-PBE0": -20.1, "r²SCAN": -20.0, "PBEsol": -19.1}, "principal_values_in_HSE06_MHz": [-81.7, -22.6, -20.9], "axis_of_b_in_HSE06": "0.76 -0.65 0.09", "quadrupole_coupling_eQVzz/h_MHz": {"HSE06": -6.74, "DD-PBE0": -6.79, "r²SCAN": -6.5, "PBEsol": -6.49}, "η_in_HSE06": 0.77}, {"nucleus": "¹⁷O", "count": 1, "place_Å": "2.26 -3.05 -1.97", "from_the_nearest_atom_with_the_most_spin_Å": 3.24, "neighbours": "2 Ge at 1.74 to 1.76 Å", "spin_on_each_atom": {"HSE06": 0.019, "DD-PBE0": 0.019, "r²SCAN": 0.02, "PBEsol": 0.021}, "spin_in_its_sphere_in_HSE06": {"s": 0.001, "p": 0.009}, "isotropic_a_MHz": {"HSE06": -11.0, "DD-PBE0": -10.9, "r²SCAN": -12.4, "PBEsol": -12.4}, "core's_part_of_a_in_HSE06_MHz": 1.34, "axial_b_MHz": {"HSE06": -2.15, "DD-PBE0": -2.14, "r²SCAN": -2.42, "PBEsol": -2.22}, "principal_values_in_HSE06_MHz": [-15.3, -8.94, -8.75], "axis_of_b_in_HSE06": "-0.40 0.86 0.30", "quadrupole_coupling_eQVzz/h_MHz": {"HSE06": -7.51, "DD-PBE0": -7.55, "r²SCAN": -7.25, "PBEsol": -7.24}, "η_in_HSE06": 0.53}], "agreement_between_methods": {"about": "Each is against HSE06. The overlap is 1 − Σ|s − s′|/Σ(|s| + |s′|) over all atoms, and is 1 where their spins are the same. The counts and the mean are over the shells above that have a principal value of 5 MHz or more in HSE06, and the mean is of the changes' sizes, in the principal value whose axis lies nearest to that of HSE06's largest.", "DD-PBE0": {"overlap_of_the_atoms'_spins": 0.99, "shells_with_the_same_sign_of_a": "8 of 8", "same_strongest_shell": true, "mean_change_in_the_largest_principal_value_percent": 3}, "r²SCAN": {"overlap_of_the_atoms'_spins": 0.98, "shells_with_the_same_sign_of_a": "8 of 8", "same_strongest_shell": true, "mean_change_in_the_largest_principal_value_percent": 7}, "PBEsol": {"overlap_of_the_atoms'_spins": 0.94, "shells_with_the_same_sign_of_a": "8 of 8", "same_strongest_shell": true, "mean_change_in_the_largest_principal_value_percent": 15}}, "host_crystal": {"space_group": "P3_121", "primitive_cell_Å": ["4.9873 0.0000 0.0000", "-2.4936 4.3191 0.0000", "0.0000 0.0000 5.6746"], "supercell_matrix": [[0, 1, -2], [2, -1, 0], [-3, -2, 0]], "nearest_image_Å": 12.4}, "run_times": ["a rough start in PBEsol or PBEsol+U, an HSE06 relaxation, and the couplings in HSE06 and then in the three other methods, in VASP (127 atoms): 6,625 s on 16 vCPUs (AMD EPYC)."]}